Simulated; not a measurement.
{"formula": "SrPt4Zn8", "space_group": "I4/mmm", "property": "orbital make-up of the electronic states", "method": {"name": "r²SCAN, with Löwdin's projections of the states", "program": "our DFT code", "known_error": "In our tests on 61 crystals, our DFT code and VASP agreed within 0.05 eV on a centre and 1 point on a share nine times in ten, but another choice of orbitals often changes a share by 10 to 60% of itself, and typically moves a centre by 0.1 eV, or by 0.3 for an early metal's d and 0.7 for a metal's p."}, "notes": ["Our DFT code projects the states on free atoms' orbitals, made orthogonal by Löwdin's method, and our own script averages over energy, so counts and shares are approximate.", "A shell's centre is the mean energy of the middle 80% of its filled states, over all its element's atoms, and its marks are the means around their 10% and 90% points. Its count includes its share of the bonds, so a formally empty shell has one too.", "In our tests against measurement (in arXiv:1505.05245 and arXiv:2007.11150), r²SCAN put the d states of Zn and Cd 1.6 to 3.2 eV too high.", "Energies are from the Fermi level, and states are counted down to −12 eV, or −17 for Zn 3d. A shell may have gaps between its marks, so its centre is a mean and needn't be a level. Weight in a distant band can pull a mark far out, and the centre too.", "Densities of states are of both spins, and are converged to about 5%, except beside narrow peaks and in dips. Those at the Fermi level are averaged over about 0.1 eV, so beside a steep edge they take in its tail.", "The empty d shell of Sr is projected on for the shares, and not for the counts.", "The d shell of Sr is wide enough to take in part of the neighbours' states, so its weight at the Fermi level can be too high.", "These states are calculated without spin–orbit coupling, which would split Pt 5d."], "caution": "Some of these results are doubtful; see the notes after them.", "structure": {"cell": {"a": 8.779, "c": 5.483}, "sites": [["Sr", "2a", 0, 0, 0], ["Pt", "8f", 0.25, 0.25, 0.25], ["Zn", "8i", 0.3487, 0, 0], ["Zn", "8j", 0.2712, 0.5, 0]], "relaxed_in": "r²SCAN", "starting_structure": "a calculated one from the Alexandria database"}, "values": {"filled_shells": {"Pt 5d": {"electrons_per_atom": 9.3, "centre_eV": -3.67, "lower_mark_eV": -6.0, "upper_mark_eV": -1.9}, "Zn 3d": {"electrons_per_atom": 10.0, "centre_eV": -7.6, "lower_mark_eV": -8.1, "upper_mark_eV": -7.0}}, "states_at_the_fermi_level_per_eV_per_atom": 0.35, "mean_states_per_eV_per_atom_in_ranges_from_the_fermi_level": {"−1.5 to 0 eV": 0.3, "−0.3 to 0 eV": 0.35, "0 to 0.3 eV": 0.36, "0 to 1.5 eV": 0.36}, "shares_at_the_fermi_level_percent": {"Pt 5d": 18, "Sr 4d": 15, "Zn 3d": 2, "the rest": 66}, "states_at_the_fermi_level_per_eV_per_atom_of_its_element": {"Sr 4d": 0.67, "Pt 5d": 0.2, "Zn 3d": 0.009}}, "ground_state": {"method": "r²SCAN", "program": "our DFT code", "energy_above_hull_meV_per_atom": 45, "magnetic_order": "none"}, "notes_on_the_results": {"notes": ["Within 1.5 eV of the Fermi level the density of states, per eV and atom and averaged over about 0.1 eV, is highest (0.40) at +0.95 eV. Within 1.5 eV of the Fermi level it is lowest (0.25) at −0.80 eV.", "The rest of the states lies in shells that aren't named, such as most elements' outer s, or in no orbital, as between the atoms. At the Fermi level it is so large that the named shells are a poor description. Most metals' empty p shells aren't projected on, so their neighbours' counts and shares take in part of that weight."]}, "run_times": {"this_property": ["Our DFT code, r²SCAN single point with density of states, 2 runs (13 atoms, 8×8×8 k-mesh, 14×14×14 k-mesh for the density of states): 33 to 35 s each on 16 vCPUs (AMD EPYC).", "Of these, the runs added for the analysis of the shells (methods run: r²SCAN) used 9.3 vCPU-minutes.", "Of these, the runs added for the analysis of the Fermi level (methods run: r²SCAN) used 8.8 vCPU-minutes.", "A calculation may also rest on runs that weren't added for it."]}}